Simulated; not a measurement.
{"formula": "Cu2Ga2Te3S", "space_group": "C2", "property": "point defect", "of": {"defect": "F on S's site"}, "method": {"name": "HSE06 supercell at one k-point, with the atoms held where r²SCAN+rVV10 left them after a search in PBEsol, and corrected for its size", "program": "VASP 6.6.1, with our DFT code for the band gap and the permittivities, and pydefect 0.10.1 for the correction", "known_error": "Twenty donors' levels were 0.13 eV from measured ones on average, but the eight deeper than 0.1 eV were 0.3 off and the worst 1.2."}, "notes": ["Charges from +1 to −1 were calculated, in a supercell of 48 atoms whose images lie 10.9 Å apart. There, at one mean-value k-point, away from Γ, VASP relaxed twelve defect structures with PBEsol, and then, with r²SCAN+rVV10, the best at each charge that the defect held. A relaxation stops, often at its first step in the second functional, once it is predicted to gain under 4 meV more in the first or 8 meV in the second, and that gain is counted. One that runs out of steps may have up to 50 meV left. The size correction (after Kumagai and Oba) uses a static permittivity of 12.4 to 13.4 by axis.", "Only the nearest neighbours are listed, so longer bonds may be left out.", "The remaining notes are on the crystal's structure and ground state.", "r²SCAN+rVV10 puts Cu's and Ag's filled d levels too high, so such a compound's gap is typically 0.6 to 1.1 eV too narrow, and can close."], "structure": {"cell": {"a": 12.885, "b": 5.837, "c": 5.816, "beta": 116.17}, "sites": [["Cu", "4c", 0.113, 0, 0.8357], ["Ga", "4c", 0.1194, 0.4545, 0.3866], ["Te", "2a", 0, 0.7312, 0], ["Te", "4c", 0.2495, 0.7221, 0.7656], ["S", "2b", 0, 0.2252, 0.5]], "relaxed_in": "r²SCAN+rVV10", "starting_structure": "a calculated one, made by putting other elements into a structure from the Materials Project or the Crystallography Open Database and relaxing it with the learned potential PET-OMat"}, "values": {"host_band_gap_eV": 1.48, "stable_charges": [1, -1], "transition_levels": [{"charges": "+1/-1", "above_valence_band_eV": 0.71, "below_conduction_band_eV": 0.77}]}, "ground_state": {"method": "r²SCAN+rVV10", "program": "our DFT code", "energy_above_hull_meV_per_atom": 29, "magnetic_order": "none"}, "notes_on_the_results": {"notes": ["VASP then ran HSE06 on three of the defect's structures and on the perfect cell, with the atoms held. Those are the states that were stable in r²SCAN or might become so, and the hybrid hasn't tested any other charge. The valence-band top is the perfect cell's highest level, moved by r²SCAN's step from its k-point to the true top, and the gap of 1.5 eV is HSE06's by our DFT code. These values leave out spin–orbit coupling, which narrows the ground state's gap by 0.09 eV.", "As the Fermi level rises through the gap, the defect's charge goes from +1 to −1. (+1/−1) lies 0.71 eV above the valence-band top and 0.77 eV below the conduction-band bottom. It takes more than one electron at once (negative U), and there the charge 0 lies 0.56 eV higher.", "Counting from the valence-band top, the study from r²SCAN+rVV10's energies, in the same gap, has (+1/−1) at 0.66 eV.", "At a charge of +1, it has 2 Ga at 1.99 Å, where S had 2 Cu at 2.27 Å and 2 Ga at 2.34 Å (of which 2 Cu are now 3.51 to 3.54 Å away), and lies 0.8 Å off the site, and 2 Cu atoms have moved 0.7 Å away from the defect's site. At a charge of −1, it has 2 Ga at 1.89 to 2.44 Å and 1 Cu at 2.31 Å, where S had 2 Cu at 2.27 Å and 2 Ga at 2.34 Å (of which 1 Cu is now 3.24 Å away), and lies 1.1 Å off the site, and one Ga atom has moved 1.2 Å towards the defect's site."]}, "run_times": {"this_property": ["Our DFT code, r²SCAN single point, 2 runs (8 atoms): 10 s (48 k-points) and 20 s (200 k-points) on 4 vCPUs (AMD EPYC).", "Our DFT code, r²SCAN single point with band energies, 2 runs (8 atoms): 8 s (5×5×5 k-mesh, bands at 4 k-points) and 17 s (135 k-points, bands at 179 k-points) on 16 vCPUs.", "Our DFT code, r²SCAN single point with band energies (8 atoms, 135 k-points, bands at 5 k-points): 18 s on 4 vCPUs (AMD EPYC).", "Our DFT code, HSE06 single point with band energies (8 atoms, 75 k-points, bands at 2 k-points): 91 s on 16 vCPUs (AMD EPYC).", "Our DFT code, r²SCAN DFPT Γ-point phonons, permittivity and Born charges with their ground state (8 atoms, 135 k-points, 320-point k-mesh for the density and further k-points of its own for the field's response): 5.6 min on 4 vCPUs (AMD EPYC 9R45).", "pydefect, finite-size charge corrections, 13 runs: 2 s each on 4 vCPUs, summing to 26 s.", "Its runs, timed or not, include those on the perfect crystal, and the semilocal search for the defect's structures."]}}